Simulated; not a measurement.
{"formula": "Sr2CaP4", "space_group": "Fdd2", "property": "pair of antisites", "of": {"defect": "Ca and Sr on each other's sites", "charge": 0}, "method": {"name": "r²SCAN+rVV10 supercell, relaxed in a fixed cell", "program": "dft", "known_error": "It wasn't checked against measurement; in our tests larger cells changed it by up to 0.52 eV, and may change it by more where the two atoms aren't neighbours or leave their sites."}, "notes": ["Two nearby atoms of unlike elements, from among Ca and Sr, were exchanged in a supercell of 70 atoms that repeats every 11.2 Å, and all atoms were relaxed in the fixed cell.", "Only the neutral defect was calculated, though in a crystal with a gap a charged one may cost less."], "caution": "The crystal's structure or ground state is in some doubt; see the notes after the results.", "structure": {"cell": {"a": 14.197, "b": 17.255, "c": 5.632}, "sites": [["Sr", "16b", 0.0023, 0.1688, 0], ["Ca", "8a", 0, 0, 0.4885], ["P", "16b", 0.0799, 0.4991, 0.4914], ["P", "16b", 0.0958, 0.1724, 0.5006]], "relaxed_in": "r²SCAN+rVV10", "starting_structure": "a calculated one, made by putting other elements into a structure from the Materials Project or the Crystallography Open Database and relaxing it with the learned potential PET-OMat"}, "values": {"energy_to_exchange_two_nearby_atoms_eV": 0.06}, "ground_state": {"method": "r²SCAN+rVV10", "program": "dft", "energy_above_hull_meV_per_atom": 14, "magnetic_order": "none"}, "notes_on_the_results": {"notes": ["The cheapest pair is Ca–Sr (4.07 Å), whose exchange takes 0.06 eV.", "The mean distance to the atoms that were nearest to each site goes from 2.99 to 3.06 Å with Sr on Ca's site (6 P) and from 3.11 to 3.05 Å with Ca on Sr's site (8 P, which end at 2.96 to 3.16 Å).", "The crystal's gap in r²SCAN+rVV10 is 1.07 eV, and the swap leaves no level deep in it, and no free electrons or holes.", "A learned potential (PET-OMat) gave DFT its first guesses, and found no other low minimum by pushing the atoms around this pair, leaving aside any in which it goes back. Also relaxed: Ca–Sr (4.01 Å), at the same energy; Ca–Sr (4.10 Å), 0.01 eV higher; Ca–Sr (4.06 Å), 0.01 eV higher.", "The remaining notes are on the crystal's structure and ground state.", "At its size, the gap in r²SCAN+rVV10 is typically 20 to 40% too narrow, by our tests, and can be under half the real one."]}, "run_times": {"this_property": ["The learned potential PET-OMat, relaxations of a supercell with an antisite pair (70 atoms, 4 defect positions): 29 s on 16 vCPUs (AMD EPYC).", "r²SCAN+rVV10 relaxation in a fixed cell, 5 runs (70 atoms, 9 k-points): from 33 s (4 steps) to 75 s (5 steps) on 16 vCPUs, summing to 3.9 min.", "r²SCAN+rVV10 single point, 12 runs (70 atoms): from 23 s (12 k-points) to 93 s (9 k-points, spin-polarised) on 16 vCPUs, summing to 10 min.", "r²SCAN+rVV10 single point, 2 runs (14 atoms): 15 s (45 k-points) and 20 s (60 k-points) on 4 vCPUs (Intel Xeon).", "Together these used 4.0 vCPU-hours.", "Its runs, timed or not, include those on the perfect crystal."]}}